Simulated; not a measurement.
{"formula": "Rb3Pu2HfTe6", "space_group": "C2/m", "property": "orbital make-up of the electronic states", "method": {"name": "r²SCAN+rVV10, with Löwdin's projections of the states", "program": "our DFT code", "known_error": "In our tests on 61 crystals, our DFT code and VASP agreed within 0.05 eV on a centre and 1 point on a share nine times in ten, but another choice of orbitals often changes a share by 10 to 60% of itself, and typically moves a centre by 0.1 eV, or by 0.3 for an early metal's d and 0.7 for a metal's p."}, "notes": ["Our DFT code projects the states on free atoms' orbitals, made orthogonal by Löwdin's method, and our own script averages over energy, so counts and shares are approximate.", "A shell's centre is the mean energy of the middle 80% of its filled states, over all its element's atoms, and its marks are the means around their 10% and 90% points. Its count includes its share of the bonds, so a formally empty shell has one too.", "Energies are from the Fermi level, and states are counted down to −12 eV, or −17 for Rb 4p, Pu 6d, Hf 5d, Te 5s and Te 5p. A shell may have gaps between its marks, so its centre is a mean and needn't be a level. Weight in a distant band can pull a mark far out, and the centre too.", "In reality the 5f states of Pu are much changed by spin–orbit coupling and by correlation, which are left out, so their figures are only a rough guide.", "Densities of states are of both spins, and are converged to about 5%, except beside narrow peaks and in dips. Those at the Fermi level are averaged over about 0.1 eV, so beside a steep edge they take in its tail.", "The empty d shell of Rb isn't projected on, though those of Ca, Sr and Ba are. So the other atoms' figures take in part of that weight, and can read up to about a fifth higher than they would beside one of those three.", "The rest of the states lies in shells that aren't named, such as most elements' outer s, or in no orbital, as between the atoms. Most metals' empty p shells aren't projected on, so their neighbours' counts and shares take in part of that weight.", "The d shell of Pu is wide enough to take in part of the neighbours' states, so its weight in the filled states and at the Fermi level can be too high.", "These states are calculated without spin–orbit coupling, which would split Hf 5d, Rb 4p and Te 5p.", "The remaining notes are on the crystal's structure and ground state.", "A partly filled 5f shell has several states in r²SCAN, and a calculation can end in one that is up to 0.1 eV per atom above the lowest, with another gap and another ranking of the magnetic orders. In our tests, r²SCAN's volumes for metals with moments on plutonium ran from 6% too small to 10% too large.", "The ground state's moments on plutonium are the spins alone, without the orbital moments that spin–orbit coupling brings. The real moments on plutonium, and their order, may be quite different, and in many such metals they vanish.", "DFT can miss strong correlation in the 5f bands of plutonium, so the real states at the Fermi level may be quite different.", "r²SCAN+rVV10 can give a metal moments that are too large, or that the real one lacks, and can choose the wrong order."], "caution": "The crystal's structure or ground state is in some doubt; see the notes after the results.", "structure": {"cell": {"a": 7.764, "b": 13.563, "c": 8.785, "beta": 107.39}, "sites": [["Rb", "2a", 0, 0, 0], ["Rb", "4g", 0, 0.3251, 0], ["Pu", "4h", 0, 0.1652, 0.5], ["Hf", "2d", 0, 0.5, 0.5], ["Te", "4i", 0.2581, 0, 0.7031], ["Te", "8j", 0.221, 0.3451, 0.6992]], "relaxed_in": "r²SCAN+rVV10", "starting_structure": "a calculated one from the Alexandria database"}, "values": {"filled_shells": {"Rb 4p": {"electrons_per_atom": 6.0, "centre_eV": -12.64, "lower_mark_eV": -12.8, "upper_mark_eV": -12.2}, "Pu 6d": {"electrons_per_atom": 1.9, "centre_eV": null, "lower_mark_eV": null, "upper_mark_eV": -2.2}, "Pu 5f": {"electrons_per_atom": 5.6, "centre_eV": -0.91, "lower_mark_eV": -1.9, "upper_mark_eV": -0.4}, "Hf 5d": {"electrons_per_atom": 2.7, "centre_eV": null, "lower_mark_eV": null, "upper_mark_eV": -1.8}, "Te 5s": {"electrons_per_atom": 1.7, "centre_eV": -11.48, "lower_mark_eV": -12.3, "upper_mark_eV": -10.7}, "Te 5p": {"electrons_per_atom": 4.7, "centre_eV": -3.11, "lower_mark_eV": -4.4, "upper_mark_eV": -2.1}}, "states_at_the_fermi_level_per_eV_per_atom": 0.7, "mean_states_per_eV_per_atom_in_ranges_from_the_fermi_level": {"−1.5 to 0 eV": 0.6, "−0.3 to 0 eV": 0.3, "0 to 0.3 eV": 0.45, "0 to 1.5 eV": 0.56}, "shares_at_the_fermi_level_percent": {"Pu 5f": 79, "Hf 5d": 11, "Pu 6d": 5, "Te 5p": 3, "the rest": 3}, "states_at_the_fermi_level_per_eV_per_atom_of_its_element": {"Pu 6d": 0.22, "Pu 5f": 3.29, "Hf 5d": 0.88, "Te 5s": 0.004, "Te 5p": 0.039}}, "ground_state": {"method": "r²SCAN+rVV10", "program": "our DFT code", "energy_above_hull_meV_per_atom": 6, "magnetic_order": "ferromagnetic", "kind_of_order_is_decided_in_this_method": false}, "notes_on_the_results": {"notes": ["Part of Pu 6d lies far down, among the s bands, which pull its lower mark down to −11.6 eV, and can pull its centre too, which comes out at −4.61 eV, so neither is given as a value.", "Part of Hf 5d lies far down, among the s bands, which pull its lower mark down to −8.4 eV, and can pull its centre too, which comes out at −3.66 eV, so neither is given as a value.", "Within 1.5 eV of the Fermi level the density of states, per eV and atom and averaged over about 0.1 eV, is highest (1.45) at −0.60 eV. It stays above half of that from −0.72 to −0.48 eV. Unaveraged, it is under 0.002, as in a gap or a very light band, from about −0.38 to −0.13 eV.", "The remaining notes are on the crystal's structure and ground state.", "The magnetic order is undecided, since the lowest states are too close to rank with confidence."]}, "run_times": {"this_property": ["Our DFT code, r²SCAN+rVV10 single point with density of states (12 atoms, 180 k-points, 800-point k-mesh for the density of states, spin-polarised): 10 min on 16 vCPUs (AMD EPYC)."]}}